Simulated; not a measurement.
{"property": "XPS core-level shifts at a defect", "host": "bulk 2H-MoS₂", "formula": "MoS2", "space_group": "P6_3/mmc", "defect": "Re on a site of Mo next to Se on a site of S", "symbol": "Re_Mo–Se_S(+1)", "charge": 1, "series": ["Core-level shifts of Se in bulk 2H-MoS₂", "Core-level shifts of Re in bulk 2H-MoS₂", "Core-level shifts of the host's atoms around a guest on a site of Mo next to Se on a site of S in bulk 2H-MoS₂"], "method": "Every value is calculated by DFT, and not measured, in the plane-wave PAW program VASP 6.6.1. The cell has 120 sites, on the measured lattice (Physical Review B 65, 0921051, 2002), with one mean-value k-point, a cutoff of 320 eV and the PAW files Mo_sv, Re_pv, S_GW and Se_GW. The start is the lowest state of this charge in an earlier search of many sites, shapes and spins, in r²SCAN and HSE06. Its relaxation is in the meta-GGA r²SCAN, as a closed shell. That state's bonds, charges and core levels are used to choose at most three atoms, within 5.5 Å of the defect. On that structure, r²SCAN, the screened hybrid HSE06 and the GGA PBEsol give each one's binding energy as the difference of two total energies (ΔSCF), without and with a whole core hole. Its electron leaves the cell, the valence electrons relax, and the atoms and the other core electrons are held. The hole has no spin, and there is no spin–orbit coupling. Such an energy holds a constant of the PAW file, so only its shift is given, from a reference in the same supercell. Our own code aligns each cell with the perfect one by its far atoms' core levels, and takes out the potential of a charged defect's images, as Kumagai and Oba's point charges (Phys. Rev. B 89, 195205) in the crystal's calculated static permittivity. Bader charges are from critic2, with the smooth valence density summed in the whole density's basins, so they can differ from all-electron ones. The warm-ups start from neutral atoms' density, which in a charged cell draws a harmless warning from VASP's mixer (BRMIX).", "definitions": "A positive shift is to a higher binding energy. It's that between two peaks of one sample, with one Fermi level, in the limit of few defects. A defect that moves the Fermi level also moves all the peaks together, which isn't counted. A charged defect's own potential is counted, with no screening by free carriers or by a nearby defect of the other sign. The initial-state part is from the Kohn–Sham core level in the ground state, and the screening part is the rest, which is negative where the electrons screen the hole better than at the reference. The final state is the one that an SCF with a closed shell reached, and there are no satellites, widths or intensities. Few atoms lie beside a dilute defect, so a shift doesn't show that its peak could be seen. A small v is a vacancy.", "lab_check": "This method missed its lab check, whose mark was a mean miss of 25%. On 36 shifts of a host's atom with one or two known bonds changed, r²SCAN's mean miss was 0.63 eV, or 56% of the measured shifts' mean size (59% in HSE06 and 52% in PBEsol). Of the 34 that were measured at 0.3 eV or more, it gave 33 the right sign and 1 almost no shift, but it gave the smaller shift of Si–H in silicon the wrong sign. All are lines of O, C, Si, Ge or As, so no metal's line was checked, and none was measured at a lone defect in a bulk crystal. They are of the same bond at a surface, at an interface or in a film, where its strain, screening and charge differ. Our shift was too large in 13 of the 14 where our defect was charged (mostly O–H), and too small in 15 of the 22 where it was neutral. On 6 shifts between two forms of a guest, mostly in heavily doped or implanted samples, r²SCAN's mean miss was 2.55 eV (89%), with every sign right. Most of that miss is from two shifts in SiO₂ between forms of opposite charge, which it made about 2.5 times too large.", "known_error": "In our tests in r²SCAN, a cell about twice as large moved 35 shifts at 16 charged defects by a mean 0.02 eV (1.5% of their mean size) and at most 0.08, and 12 shifts at 6 neutral ones by a mean 0.04 eV (6%) and at most 0.15, at a deep defect in silicon. A cutoff of 600 eV with harder PAW files for the light elements moved 20 shifts by a mean 0.01 eV (0.7%). Like atoms' core levels in the perfect cells differ by up to 0.04 eV, and mostly by under 0.01, so a shift of under 0.1 eV means little. Searching 61 defects again, with three times the random moves, found a lower state at 7 of their 183 stable charges (4%).", "notes": ["Re's PAW file holds its 5s shell frozen. It wasn't tested, but in our tests on gas molecules such files made Hf's, Ta's and Pt's 4f shifts 20, 16 and 3% larger than all-electron ΔSCF's in PySCF.", "In our test on one pair of gas molecules, the frozen core of this PAW file for Mo made the Mo 3d shift 7% larger than all-electron ΔSCF's in PySCF."], "lines": [{"line": "Se 3d", "atom": "Se1", "which": "the defect's own Se", "neighbours_in_r²SCAN": "1 Re at 2.50 Å, 2 Mo at 2.52 Å and 7 S at 3.16 to 3.22 Å", "Bader_charge_in_r²SCAN_e": -0.32, "against": "the line of Se_S(0) in the same crystal", "shift_eV": {"r²SCAN": 0.67, "HSE06": 0.68, "PBEsol": 0.64}, "agreement_between_methods": "The three methods agree on the sign. They span 0.04 eV, or 6% of their mean size.", "parts_in_r²SCAN_eV": {"initial_state": 0.67, "screening": 0.0}, "alignment_and_images_included_in_r²SCAN_eV": 0.22, "reference_sites_in_r²SCAN": [{"neighbours": "3 Mo at 2.52 Å and 7 S at 3.19 to 3.23 Å", "Bader_charge_e": -0.41}]}, {"line": "Re 4f", "atom": "Re2", "which": "the defect's own Re", "neighbours_in_r²SCAN": "5 S at 2.38 Å and 1 Se at 2.50 Å", "Bader_charge_in_r²SCAN_e": 0.86, "against": "the line of Re_Mo(+1) in the same crystal", "shift_eV": {"r²SCAN": -0.09, "HSE06": -0.11, "PBEsol": -0.09}, "agreement_between_methods": "The three methods don't settle the sign, as at least one is within 0.1 eV of zero. They span 0.02 eV.", "parts_in_r²SCAN_eV": {"initial_state": -0.08, "screening": -0.01}, "alignment_and_images_included_in_r²SCAN_eV": 0.0, "reference_sites_in_r²SCAN": [{"neighbours": "6 S at 2.38 Å", "Bader_charge_e": 0.92}]}, {"line": "Mo 3d", "atom": "Mo8", "which": "the Mo whose bonds the defect changes most, or one of several such, which is on or near a site of its own, 2.5 Å from the nearest part of the defect", "neighbours_in_r²SCAN": "5 S at 2.40 Å and 1 Se at 2.52 Å", "Bader_charge_in_r²SCAN_e": 1.22, "against": "the line of Mo in the perfect crystal", "shift_eV": {"r²SCAN": 0.4, "HSE06": 0.41, "PBEsol": 0.38}, "agreement_between_methods": "The three methods agree on the sign. They span 0.03 eV, or 8% of their mean size.", "parts_in_r²SCAN_eV": {"initial_state": 0.41, "screening": -0.01}, "alignment_and_images_included_in_r²SCAN_eV": 0.22, "reference_sites_in_r²SCAN": [{"neighbours": "6 S at 2.40 Å", "Bader_charge_e": 1.24}]}], "structure_in_r²SCAN": {"shape": "One Se lies on a 3-fold site of S, with 1 Re at 2.50 Å, 2 Mo at 2.52 Å and 7 S at 3.16 to 3.22 Å. One Re lies on a 6-fold site of Mo, with 5 S at 2.38 Å and 1 Se at 2.50 Å. Those two atoms are 2.50 Å apart.", "largest_force_eV_per_Å": 0.01, "triplet_above_the_closed_shell_at_this_structure_and_k_point_eV": 1.21, "nearest_and_most_shifted_atoms": {"columns": "atom, x, y and z (Å from the defect's middle), Bader charge (e), and initial-state shift (eV; Mo 3d, Re 4f, S 2p and Se 3d) from its own site in the perfect crystal, or for one of the defect's own atoms from its reference", "rows": ["Se1 0.000 0.919 0.851 -0.32 +0.67", "Re2 0.000 -0.919 -0.851 +0.86 -0.08", "S3 0.000 0.914 -2.367 -0.56 +0.68", "S4 1.577 -1.817 0.689 -0.55 +0.69", "S5 -1.577 -1.817 0.689 -0.56 +0.69", "S6 1.570 -1.804 -2.406 -0.55 +0.67", "S7 -1.570 -1.804 -2.405 -0.55 +0.67", "Mo8 1.602 1.852 -0.850 +1.22 +0.41", "Mo9 -1.602 1.852 -0.850 +1.22 +0.41", "Mo10 1.581 -3.643 -0.863 +1.27 +0.45", "Mo11 -1.581 -3.643 -0.863 +1.26 +0.45", "Mo12 -3.165 -0.893 -0.858 +1.27 +0.46", "Mo13 3.166 -0.893 -0.858 +1.26 +0.46", "S14 3.187 0.936 0.700 -0.61 +0.39", "S15 -3.187 0.936 0.701 -0.61 +0.39", "S16 1.592 3.687 0.698 -0.62 +0.35"]}, "references": {"Re_Mo(+1)": "One Re lies on a 6-fold site of Mo, with 6 S at 2.38 Å.", "Se_S(0)": "One Se lies on a 3-fold site of S, with 3 Mo at 2.52 Å and 7 S at 3.19 to 3.23 Å."}, "primitive_cell_Å": ["3.1690 0.0000 0.0000", "-1.5845 2.7444 0.0000", "0.0000 0.0000 12.3240"], "supercell_matrix": [[4, 0, 0], [0, -1, -1], [3, 5, 0]], "nearest_image_Å": 12.7}, "run_times": ["r²SCAN relaxation in VASP, with core levels and a triplet's single point, 3 runs (120 atoms): 391 to 598 s each on 16 vCPUs (AMD EPYC).", "r²SCAN relaxation of the perfect cell in VASP, with core levels (120 atoms): 196 s on 16 vCPUs (AMD EPYC).", "r²SCAN single point in VASP, and its Bader charges in critic2, 4 runs (120 atoms): 137 to 260 s each on 16 vCPUs (AMD EPYC, Intel Xeon).", "r²SCAN single points without a core hole and with each, in VASP, from a semilocal warm-up, 5 runs (120 atoms): 325 to 1,386 s each on 16 vCPUs (AMD EPYC, Intel Xeon).", "HSE06 single point without a core hole, in VASP, from a semilocal warm-up, 4 runs (120 atoms): 875 to 10,075 s each on 16 vCPUs (AMD EPYC, Intel Xeon).", "HSE06 single point with a core hole, in VASP, from a semilocal warm-up, 7 runs (120 atoms): 700 to 11,117 s each on 16 vCPUs (AMD EPYC).", "PBEsol single points without a core hole and with each, in VASP, from a semilocal warm-up, 5 runs (120 atoms): 154 to 853 s each on 16 vCPUs (AMD EPYC, Intel Xeon).", "PBEsol single point without a core hole, in VASP, from a semilocal warm-up (120 atoms): 152 s on 16 vCPUs (AMD EPYC)."]}